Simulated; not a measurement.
{"formula": "Pa3Sb4", "space_group": "I-43d", "property": "surface energy and work function", "of": {"face": "(1 1 0)", "termination": "half a plane of Sb, with Pa at 0.81 Å beneath it as cut"}, "method": {"name": "r²SCAN+rVV10 on a slab", "program": "dft"}, "notes": ["The cut leaves half of one plane on each side, and a face that ends in a whole plane can have very different values.", "The cut breaks 20.2 Pa–Sb (3.13 to 3.21 Å) bonds per nm², for the two new faces together.", "The slab is bare and stoichiometric. A learned potential (PET-OMat) chose its cut and starting positions, from which r²SCAN+rVV10 relaxed it.", "The values leave out spin–orbit coupling.", "The remaining notes are on the crystal's structure and ground state.", "Few compounds of Pa have been made, so a missing competing phase is likelier than usual.", "A partly filled 5f shell has several states in r²SCAN, and a calculation can end in one that is up to 0.1 eV per atom above the lowest, with another gap and another ranking of the magnetic orders. In our tests, r²SCAN's volumes for metals with moments on uranium, plutonium or americium ran from 6% too small to 15% too large.", "The ground state's moments on protactinium are the spins alone, without the orbital moments that spin–orbit coupling brings. The real moments on protactinium, and their order, may be quite different, and in many such metals they vanish.", "DFT can miss strong correlation in the 5f bands of protactinium, so the real states at the Fermi level may be quite different.", "r²SCAN+rVV10 can give a metal moments that are too large, or that the real one lacks, and can choose the wrong order."], "caution": "Some of these results are doubtful; see the notes after them.", "values": {"surface_energy_J_per_m2": null, "work_function_eV": null}, "structure": {"cell": {"a": 9.157}, "sites": [["Pa", "12a", 0.375, 0, 0.25], ["Sb", "16c", 0.0793, 0.0793, 0.0793]], "relaxed_in": "r²SCAN+rVV10", "starting_structure": "a calculated one from the Materials Project", "slab": {"atoms": 28, "thickness_A": 13.0, "surface_cell": {"a": 7.93, "b": 7.93, "gamma": 109.5}}}, "ground_state": {"method": "r²SCAN+rVV10", "program": "dft", "energy_above_hull_meV_per_atom": 0, "magnetic_order": "ferromagnetic"}, "notes_on_the_results": {"notes": ["More than 3.5 Å below the face, neighbouring atoms move 0.5 Å against each other as the slab relaxes, so it may no longer be a piece of this crystal. So its figures are unreliable, and none is given as a value.", "The remaining notes are on the crystal's structure and ground state.", "Spin–orbit coupling takes the ground state's density of states at the Fermi level from 1.41 to 1.78 per eV per atom. So large a change may come from a sharp peak, and is then unreliable."], "on_the_method": {"known_error": "None applies, since it gives no value."}}, "run_times": {"this_property": ["The learned potential PET-OMat, first guess at the structure, which DFT may not use (14 atoms): 8 s on 4 vCPUs (AMD EPYC).", "The learned potential PET-OMat, screening and relaxations of candidate slabs, 4 runs: from 34 s (at most 96 atoms, 1 face) to 1.7 min (at most 96 atoms, 7 faces) on 16 vCPUs, summing to 4.7 min.", "r²SCAN+rVV10 relaxation in a fixed cell, 5 runs (spin-polarised, cell with vacuum): from 4.3 min (28 atoms, 25 k-points, 7 steps) to 9.0 min (42 atoms, 15 k-points, 6 steps) on 16 vCPUs, summing to 31 min.", "r²SCAN+rVV10 relaxation in a fixed cell, 2 runs (spin-polarised, cell with vacuum): 10 min (84 atoms, 8 k-points, 8 steps) and 21 min (56 atoms, 15 k-points, 10 steps) on 32 vCPUs.", "r²SCAN+rVV10 relaxation in a fixed cell (42 atoms, 16 k-points, spin-polarised, cell with vacuum, 6 steps): 27 s on one H100 GPU.", "r²SCAN+rVV10 single point, 3 runs (spin-polarised): from 16 s (14 atoms, 540 k-points) to 23 s (42 atoms, 35 k-points, cell with vacuum) on one H100 GPU, summing to 55 s.", "r²SCAN+rVV10 single point, 8 runs (spin-polarised): from 3.6 min (28 atoms, 49 k-points, cell with vacuum) to 14 min (42 atoms, 36 k-points, cell with vacuum) on 16 vCPUs, summing to 64 min.", "r²SCAN+rVV10 single point, 2 runs (spin-polarised, cell with vacuum): 6.4 min (84 atoms, 18 k-points) and 12 min (56 atoms, 28 k-points) on 32 vCPUs (Intel Xeon).", "Together these used 53 vCPU-hours and 82 s of an H100.", "These runs were for 8 cuts of its faces together."]}}